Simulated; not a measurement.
{"material": "amorphous Lu₂Si₂O₇ on 4H-SiC", "family": "amorphous insulators on GaN and silicon carbide", "design": {"channel": "4H-SiC", "host": "Si", "guest": "Lu", "share": 0.5, "nitrogen": 0}, "what": "one periodic stack of amorphous Lu₂Si₂O₇ and 4H-SiC(0001), with two interfaces", "formula": "Lu18C120H24O75Si138", "method": "Quenched from the melt with the learned potential PET-MAD, and partly relaxed in r²SCAN with the channel's inner planes held. The barriers use this stack's line-up, HSE06 edges for the channel, and dielectric-dependent PBE0 edges for the vibrating glass. The channel is two mirrored halves, whose backs are capped with hydrogen and face each other across a gap.", "check_against_measurements": {"summary": "Barriers for holes were compared with 18 photoemission values from three groups, mostly of simple oxides on GaN. A change of insulator within one group's values was 0.63 eV off, against 1.03 eV for predicting no change, but among the metal oxides alone it was hardly better than predicting no change. Barriers for electrons failed the same check (1.6 eV off, no better than no change), and oxynitrides, the interface's own dipole and the other properties are unchecked.", "properties": {"barrier for holes": {"bar": "missed, with an error in a change of 0.63 eV, where 0.5 was allowed and predicting no change gives 1.03", "least_change_taken_as_resolved": "0.65 eV"}}, "failed": {"barrier for electrons": "an error in a change of 1.63 eV, against a bar of 0.50 and 1.60 for predicting no change"}}, "known_limit": "Against 12 measured cases on GaN and SiC, ten of this method's conduction edges were within about 0.8 eV, as often high as low. MgO's was about 3 eV too low, and that of an oxide of Al and Ti 1.5 eV too high. So a change in the barrier for electrons between insulators was no better than predicting none.", "caveats": ["By our own rule, a cell is partly crystallised if its cations' strongest Bragg peak is over half a perfect crystal's. Glassy ones have 0.15 to 0.4 of it, and some lie between.", "The hybrid's gaps of these glasses can miss those of real films by about 2 eV either way. Silica's is 9.9 eV against a measured 8.9 (Afanas'ev and Stesmans, 2000), and MgO's barriers on GaN are 2.3 eV for holes and 0.1 for electrons, against a measured 1.2 and 2.8 (Supardan and colleagues, 2019)."], "against_photoemission": "This very pair wasn't compared. In the check's SiO₂ on 4H-SiC, the insulator's conduction edge over the channel's valence edge is 0.13 eV above one group's measured value, and the barrier for holes is 0.88 eV above one group's measured value. This design may miss by another amount.", "quench_ps": 13.8, "partly_crystallised": false, "strongest_bragg_peak_of_the_cations": 0.253, "barriers_ev": {"electrons": 1.943, "holes": 2.343}, "r2scan_gap_at_one_k_point_ev": 2.089, "largest_force_left_ev_angstrom": 0.109, "structure_from_learned_potential": {"lattice_angstrom": [[9.228, 5.328, 0.0], [-9.228, 5.328, 0.0], [0.0, 0.0, 45.266]], "sites_fractional": [["Si", 0.9986, 0.5009, 0.6037], ["Si", 0.1615, 0.8399, 0.6089], ["Si", 0.9986, 0.0053, 0.6054], ["Si", 0.1647, 0.3328, 0.6056], ["Si", 0.33, 0.6682, 0.6039], ["Si", 0.3384, 0.1749, 0.6078], ["Si", 0.5035, 0.5055, 0.6081], ["Si", 0.663, 0.8355, 0.6037], ["Si", 0.4962, 0.9978, 0.6059], ["Si", 0.6655, 0.3354, 0.6031], ["Si", 0.8313, 0.6647, 0.6041], ["Si", 0.8337, 0.1692, 0.605], ["C", 0.1637, 0.6721, 0.5926], ["C", 0.3308, 0.0016, 0.5936], ["C", 0.1681, 0.1682, 0.5918], ["C", 0.3331, 0.5005, 0.5929], ["C", 0.4974, 0.8344, 0.59], ["C", 0.5013, 0.3392, 0.5914], ["C", 0.6669, 0.6699, 0.5917], ["C", 0.831, 0.0016, 0.5911], ["C", 0.664, 0.1657, 0.5924], ["C", 0.8329, 0.5006, 0.5895], ["C", 0.9973, 0.836, 0.5927], ["C", 0.9999, 0.3353, 0.5908], ["Si", 0.1662, 0.6685, 0.5501], ["Si", 0.3323, 0.9999, 0.5508], ["Si", 0.1674, 0.167, 0.5502], ["Si", 0.3335, 0.4995, 0.5504], ["Si", 0.4996, 0.8337, 0.5491], ["Si", 0.4997, 0.3346, 0.55], ["Si", 0.6664, 0.6667, 0.5498], ["Si", 0.8331, 0.0002, 0.5495], ["Si", 0.6659, 0.166, 0.5499], ["Si", 0.8331, 0.5, 0.5488], ["Si", 0.0001, 0.8341, 0.5502], ["Si", 0.0001, 0.3335, 0.5495], ["C", 0.1667, 0.5, 0.536], ["C", 0.3333, 0.8333, 0.536], ["C", 0.1667, 1.0, 0.536], ["C", 0.3333, 0.3333, 0.536], ["C", 0.5, 0.6667, 0.536], ["C", 0.5, 0.1667, 0.536], ["C", 0.6667, 0.5, 0.536], ["C", 0.8333, 0.8333, 0.536], ["C", 0.6667, 1.0, 0.536], ["C", 0.8333, 0.3333, 0.536], ["C", 0.0, 0.6667, 0.536], ["C", 0.0, 0.1667, 0.536], ["Si", 0.1667, 0.5, 0.4942], ["Si", 0.3333, 0.8333, 0.4942], ["Si", 0.1667, 1.0, 0.4942], ["Si", 0.3333, 0.3333, 0.4942], ["Si", 0.5, 0.6667, 0.4942], ["Si", 0.5, 0.1667, 0.4942], ["Si", 0.6667, 0.5, 0.4942], ["Si", 0.8333, 0.8333, 0.4942], ["Si", 0.6667, 1.0, 0.4942], ["Si", 0.8333, 0.3333, 0.4942], ["Si", 0.0, 0.6667, 0.4942], ["Si", 0.0, 0.1667, 0.4942], ["C", 0.1667, 0.6667, 0.4802], ["C", 0.3333, 0.0, 0.4802], ["C", 0.1667, 0.1667, 0.4802], ["C", 0.3333, 0.5, 0.4802], ["C", 0.5, 0.8333, 0.4802], ["C", 0.5, 0.3333, 0.4802], ["C", 0.6667, 0.6667, 0.4802], ["C", 0.8333, 0.0, 0.4802], ["C", 0.6667, 0.1667, 0.4802], ["C", 0.8333, 0.5, 0.4802], ["C", 0.0, 0.8333, 0.4802], ["C", 0.0, 0.3333, 0.4802], ["Si", 0.1667, 0.6667, 0.4385], ["Si", 0.3333, 0.0, 0.4385], ["Si", 0.1667, 0.1667, 0.4385], ["Si", 0.3333, 0.5, 0.4385], ["Si", 0.5, 0.8333, 0.4385], ["Si", 0.5, 0.3333, 0.4385], ["Si", 0.6667, 0.6667, 0.4385], ["Si", 0.8333, 0.0, 0.4385], ["Si", 0.6667, 0.1667, 0.4385], ["Si", 0.8333, 0.5, 0.4385], ["Si", 0.0, 0.8333, 0.4385], ["Si", 0.0, 0.3333, 0.4385], ["C", 1.0, 0.5, 0.4247], ["C", 0.1667, 0.8333, 0.4247], ["C", 0.0, 0.0, 0.4247], ["C", 0.1667, 0.3333, 0.4247], ["C", 0.3333, 0.6667, 0.4247], ["C", 0.3333, 0.1667, 0.4247], ["C", 0.5, 0.5, 0.4247], ["C", 0.6667, 0.8333, 0.4247], ["C", 0.5, 1.0, 0.4247], ["C", 0.6667, 0.3333, 0.4247], ["C", 0.8333, 0.6667, 0.4247], ["C", 0.8333, 0.1667, 0.4247], ["Si", 1.0, 0.5, 0.3829], ["Si", 0.1667, 0.8333, 0.3829], ["Si", 0.0, 0.0, 0.3829], ["Si", 0.1667, 0.3333, 0.3829], ["Si", 0.3333, 0.6667, 0.3829], ["Si", 0.3333, 0.1667, 0.3829], ["Si", 0.5, 0.5, 0.3829], ["Si", 0.6667, 0.8333, 0.3829], ["Si", 0.5, 1.0, 0.3829], ["Si", 0.6667, 0.3333, 0.3829], ["Si", 0.8333, 0.6667, 0.3829], ["Si", 0.8333, 0.1667, 0.3829], ["C", 0.1667, 0.6667, 0.369], ["C", 0.3333, 0.0, 0.369], ["C", 0.1667, 0.1667, 0.369], ["C", 0.3333, 0.5, 0.369], ["C", 0.5, 0.8333, 0.369], ["C", 0.5, 0.3333, 0.369], ["C", 0.6667, 0.6667, 0.369], ["C", 0.8333, 0.0, 0.369], ["C", 0.6667, 0.1667, 0.369], ["C", 0.8333, 0.5, 0.369], ["C", 0.0, 0.8333, 0.369], ["C", 0.0, 0.3333, 0.369], ["H", 0.1667, 0.6667, 0.3453], ["H", 0.3333, 0.0, 0.3453], ["H", 0.1667, 0.1667, 0.3453], ["H", 0.3333, 0.5, 0.3453], ["H", 0.5, 0.8333, 0.3453], ["H", 0.5, 0.3333, 0.3453], ["H", 0.6667, 0.6667, 0.3453], ["H", 0.8333, 0.0, 0.3453], ["H", 0.6667, 0.1667, 0.3453], ["H", 0.8333, 0.5, 0.3453], ["H", 0.0, 0.8333, 0.3453], ["H", 0.0, 0.3333, 0.3453], ["Si", 0.9964, 0.5027, 0.0002], ["Si", 0.169, 0.8404, 0.9997], ["Si", 0.0007, 0.0003, 0.9997], ["Si", 0.1688, 0.3371, 0.9973], ["Si", 0.3263, 0.6657, 0.9974], ["Si", 0.3355, 0.1688, 0.001], ["Si", 0.5032, 0.5027, 0.9984], ["Si", 0.6664, 0.8333, 0.9995], ["Si", 0.4957, 0.9993, 0.0003], ["Si", 0.664, 0.3346, 0.0013], ["Si", 0.839, 0.6704, 0.0004], ["Si", 0.8337, 0.1689, 0.0076], ["C", 0.1631, 0.6681, 0.0136], ["C", 0.335, 0.0028, 0.0153], ["C", 0.1664, 0.1686, 0.0123], ["C", 0.3341, 0.5021, 0.0125], ["C", 0.4984, 0.8329, 0.012], ["C", 0.5001, 0.336, 0.0148], ["C", 0.6702, 0.6701, 0.0133], ["C", 0.8332, 0.0011, 0.0139], ["C", 0.6653, 0.1665, 0.0143], ["C", 0.8308, 0.5, 0.0142], ["C", 0.0011, 0.8368, 0.0145], ["C", 0.0011, 0.3368, 0.0134], ["Si", 0.1661, 0.6671, 0.0552], ["Si", 0.3333, 0.0, 0.0561], ["Si", 0.1672, 0.1672, 0.055], ["Si", 0.3336, 0.5003, 0.0545], ["Si", 0.4988, 0.8323, 0.0549], ["Si", 0.4998, 0.3343, 0.0559], ["Si", 0.6669, 0.667, 0.0553], ["Si", 0.8332, 0.9993, 0.0564], ["Si", 0.6657, 0.1664, 0.0566], ["Si", 0.8329, 0.5006, 0.0559], ["Si", 0.0005, 0.834, 0.0557], ["Si", 0.0013, 0.3349, 0.0561], ["C", 0.1667, 0.5, 0.0694], ["C", 0.3333, 0.8333, 0.0694], ["C", 0.1667, 1.0, 0.0694], ["C", 0.3333, 0.3333, 0.0694], ["C", 0.5, 0.6667, 0.0694], ["C", 0.5, 0.1667, 0.0694], ["C", 0.6667, 0.5, 0.0694], ["C", 0.8333, 0.8333, 0.0694], ["C", 0.6667, 1.0, 0.0694], ["C", 0.8333, 0.3333, 0.0694], ["C", 0.0, 0.6667, 0.0694], ["C", 0.0, 0.1667, 0.0694], ["Si", 0.1667, 0.5, 0.1112], ["Si", 0.3333, 0.8333, 0.1112], ["Si", 0.1667, 1.0, 0.1112], ["Si", 0.3333, 0.3333, 0.1112], ["Si", 0.5, 0.6667, 0.1112], ["Si", 0.5, 0.1667, 0.1112], ["Si", 0.6667, 0.5, 0.1112], ["Si", 0.8333, 0.8333, 0.1112], ["Si", 0.6667, 1.0, 0.1112], ["Si", 0.8333, 0.3333, 0.1112], ["Si", 0.0, 0.6667, 0.1112], ["Si", 0.0, 0.1667, 0.1112], ["C", 0.1667, 0.6667, 0.1252], ["C", 0.3333, 0.0, 0.1252], ["C", 0.1667, 0.1667, 0.1252], ["C", 0.3333, 0.5, 0.1252], ["C", 0.5, 0.8333, 0.1252], ["C", 0.5, 0.3333, 0.1252], ["C", 0.6667, 0.6667, 0.1252], ["C", 0.8333, 0.0, 0.1252], ["C", 0.6667, 0.1667, 0.1252], ["C", 0.8333, 0.5, 0.1252], ["C", 0.0, 0.8333, 0.1252], ["C", 0.0, 0.3333, 0.1252], ["Si", 0.1667, 0.6667, 0.1669], ["Si", 0.3333, 0.0, 0.1669], ["Si", 0.1667, 0.1667, 0.1669], ["Si", 0.3333, 0.5, 0.1669], ["Si", 0.5, 0.8333, 0.1669], ["Si", 0.5, 0.3333, 0.1669], ["Si", 0.6667, 0.6667, 0.1669], ["Si", 0.8333, 0.0, 0.1669], ["Si", 0.6667, 0.1667, 0.1669], ["Si", 0.8333, 0.5, 0.1669], ["Si", 0.0, 0.8333, 0.1669], ["Si", 0.0, 0.3333, 0.1669], ["C", 1.0, 0.5, 0.1807], ["C", 0.1667, 0.8333, 0.1807], ["C", 0.0, 0.0, 0.1807], ["C", 0.1667, 0.3333, 0.1807], ["C", 0.3333, 0.6667, 0.1807], ["C", 0.3333, 0.1667, 0.1807], ["C", 0.5, 0.5, 0.1807], ["C", 0.6667, 0.8333, 0.1807], ["C", 0.5, 1.0, 0.1807], ["C", 0.6667, 0.3333, 0.1807], ["C", 0.8333, 0.6667, 0.1807], ["C", 0.8333, 0.1667, 0.1807], ["Si", 1.0, 0.5, 0.2225], ["Si", 0.1667, 0.8333, 0.2225], ["Si", 0.0, 0.0, 0.2225], ["Si", 0.1667, 0.3333, 0.2225], ["Si", 0.3333, 0.6667, 0.2225], ["Si", 0.3333, 0.1667, 0.2225], ["Si", 0.5, 0.5, 0.2225], ["Si", 0.6667, 0.8333, 0.2225], ["Si", 0.5, 1.0, 0.2225], ["Si", 0.6667, 0.3333, 0.2225], ["Si", 0.8333, 0.6667, 0.2225], ["Si", 0.8333, 0.1667, 0.2225], ["C", 0.1667, 0.6667, 0.2364], ["C", 0.3333, 0.0, 0.2364], ["C", 0.1667, 0.1667, 0.2364], ["C", 0.3333, 0.5, 0.2364], ["C", 0.5, 0.8333, 0.2364], ["C", 0.5, 0.3333, 0.2364], ["C", 0.6667, 0.6667, 0.2364], ["C", 0.8333, 0.0, 0.2364], ["C", 0.6667, 0.1667, 0.2364], ["C", 0.8333, 0.5, 0.2364], ["C", 0.0, 0.8333, 0.2364], ["C", 0.0, 0.3333, 0.2364], ["H", 0.1667, 0.6667, 0.2601], ["H", 0.3333, 0.0, 0.2601], ["H", 0.1667, 0.1667, 0.2601], ["H", 0.3333, 0.5, 0.2601], ["H", 0.5, 0.8333, 0.2601], ["H", 0.5, 0.3333, 0.2601], ["H", 0.6667, 0.6667, 0.2601], ["H", 0.8333, 0.0, 0.2601], ["H", 0.6667, 0.1667, 0.2601], ["H", 0.8333, 0.5, 0.2601], ["H", 0.0, 0.8333, 0.2601], ["H", 0.0, 0.3333, 0.2601], ["O", 0.5717, 0.4633, 0.8865], ["O", 0.1958, 0.9581, 0.8849], ["O", 0.4083, 0.9211, 0.8317], ["Lu", 0.962, 0.0254, 0.7244], ["Si", 0.6854, 0.4293, 0.7715], ["Si", 0.8366, 0.4941, 0.653], ["O", 0.5076, 0.3681, 0.7629], ["O", 0.7297, 0.8917, 0.7187], ["Lu", 0.4761, 0.5114, 0.8523], ["Lu", 0.4716, 0.9698, 0.7852], ["Si", 0.591, 0.8641, 0.7394], ["O", 0.9469, 0.1578, 0.7577], ["O", 0.3039, 0.666, 0.9625], ["O", 0.074, 0.6702, 0.922], ["O", 0.526, 0.5222, 0.6436], ["O", 0.273, 0.2887, 0.7947], ["O", 0.8634, 0.6701, 0.9644], ["O", 0.3396, 0.6862, 0.6397], ["O", 0.6865, 0.147, 0.8121], ["Si", 0.109, 0.6647, 0.785], ["Lu", 0.0504, 0.4216, 0.852], ["O", 0.0462, 0.6091, 0.7512], ["O", 0.4834, 0.7749, 0.6875], ["Lu", 0.8301, 0.0635, 0.7977], ["Lu", 0.0065, 0.3816, 0.7589], ["Lu", 0.2808, 0.7132, 0.7276], ["O", 0.6868, 0.3527, 0.6396], ["O", 0.6886, 0.8432, 0.9632], ["O", 0.9865, 0.1642, 0.6903], ["O", 0.8437, 0.0933, 0.9336], ["O", 0.9751, 0.4944, 0.9638], ["O", 0.6465, 0.9279, 0.7728], ["Si", 0.7465, 0.7796, 0.8281], ["Si", 0.8728, 0.1733, 0.9009], ["Lu", 0.2617, 0.8833, 0.9222], ["O", 0.8528, 0.1703, 0.6409], ["O", 0.9171, 0.8009, 0.6878], ["O", 0.4794, 0.6913, 0.7425], ["Si", 0.996, 0.1718, 0.6557], ["O", 0.1538, 0.3438, 0.9624], ["Lu", 0.9892, 0.9415, 0.8776], ["O", 0.9773, 0.9888, 0.9639], ["O", 0.1774, 0.8655, 0.9651], ["O", 0.1421, 0.8528, 0.6453], ["O", 0.1625, 0.0168, 0.696], ["O", 0.7144, 0.1341, 0.8881], ["O", 0.0232, 0.7441, 0.7983], ["Si", 0.4826, 0.8215, 0.6543], ["O", 0.9555, 0.1174, 0.8799], ["O", 0.2083, 0.5857, 0.88], ["O", 0.7882, 0.511, 0.9207], ["Si", 0.3772, 0.6817, 0.8892], ["O", 0.2755, 0.7742, 0.7768], ["O", 0.1399, 0.0876, 0.836], ["O", 0.3843, 0.1138, 0.7942], ["O", 0.3629, 0.1967, 0.6424], ["O", 0.4937, 0.7125, 0.8632], ["Si", 0.9084, 0.7663, 0.7783], ["O", 0.771, 0.6077, 0.7671], ["Lu", 0.5753, 0.9506, 0.8605], ["O", 0.4592, 0.1725, 0.7041], ["O", 0.0179, 0.2467, 0.8179], ["O", 0.8233, 0.3738, 0.8506], ["Si", 0.9284, 0.5931, 0.9415], ["Si", 0.5006, 0.1731, 0.9513], ["Lu", 0.1652, 0.4982, 0.9316], ["O", 0.6372, 0.8314, 0.6405], ["O", 0.8431, 0.7662, 0.8533], ["O", 0.2044, 0.4819, 0.7365], ["Si", 0.3065, 0.1567, 0.7098], ["Si", 0.6861, 0.2817, 0.8289], ["O", 0.359, 0.1738, 0.9651], ["O", 0.9802, 0.4988, 0.6401], ["O", 0.9734, 0.3491, 0.9022], ["O", 0.6735, 0.3914, 0.8061], ["Lu", 0.3201, 0.0476, 0.8449], ["O", 0.0727, 0.5185, 0.8028], ["O", 0.2576, 0.151, 0.7456], ["O", 0.3216, 0.3095, 0.699], ["O", 0.5433, 0.2192, 0.8508], ["O", 0.8287, 0.637, 0.6403], ["O", 0.6038, 0.5479, 0.7058], ["O", 0.2468, 0.3751, 0.8474], ["O", 0.4951, 0.9719, 0.6422], ["Lu", 0.8958, 0.6285, 0.7212], ["O", 0.4023, 0.5843, 0.9134], ["O", 0.4907, 0.1626, 0.9166], ["O", 0.1226, 0.7488, 0.6996], ["O", 0.823, 0.8393, 0.9158], ["Lu", 0.6257, 0.6022, 0.9239], ["O", 0.6116, 0.6295, 0.8183], ["Si", 0.1654, 0.242, 0.8242], ["Lu", 0.4076, 0.4764, 0.7322], ["Lu", 0.5205, 0.3509, 0.6735], ["O", 0.9706, 0.844, 0.7475], ["O", 0.5246, 0.5071, 0.9635], ["Lu", 0.675, 0.3303, 0.8917], ["O", 0.4943, 0.0234, 0.9642], ["O", 0.9921, 0.0247, 0.6414], ["O", 0.1389, 0.3129, 0.6414], ["O", 0.7245, 0.918, 0.8351], ["O", 0.6482, 0.3089, 0.9653], ["O", 0.8527, 0.8555, 0.7979], ["O", 0.4782, 0.9261, 0.7357], ["Lu", 0.6826, 0.7329, 0.6807], ["Si", 0.3546, 0.2218, 0.7752], ["O", 0.7793, 0.3792, 0.7529], ["Si", 0.8356, 0.9426, 0.943], ["Si", 0.0903, 0.8566, 0.6795], ["O", 0.4166, 0.845, 0.8986], ["O", 0.8088, 0.474, 0.6872]]}, "structure_after_r2scan": {"lattice_angstrom": [[9.228, 5.328, 0.0], [-9.228, 5.328, 0.0], [0.0, 0.0, 45.266]], "sites_fractional": [["Si", 0.997, 0.4981, 0.6037], ["Si", 0.1614, 0.8353, 0.6081], ["Si", 0.9973, 0.0018, 0.6053], ["Si", 0.1626, 0.3294, 0.6058], ["Si", 0.3294, 0.665, 0.604], ["Si", 0.334, 0.1702, 0.6069], ["Si", 0.5017, 0.5014, 0.6077], ["Si", 0.6619, 0.8322, 0.6038], ["Si", 0.4956, 0.9943, 0.6061], ["Si", 0.6635, 0.3318, 0.6029], ["Si", 0.8295, 0.6623, 0.6039], ["Si", 0.8329, 0.1662, 0.6054], ["C", 0.163, 0.6684, 0.5924], ["C", 0.3304, 0.9987, 0.5934], ["C", 0.1655, 0.1654, 0.5914], ["C", 0.3312, 0.4973, 0.593], ["C", 0.4967, 0.8315, 0.59], ["C", 0.4992, 0.3352, 0.5912], ["C", 0.6655, 0.6671, 0.5917], ["C", 0.8296, 0.9986, 0.5912], ["C", 0.6634, 0.163, 0.5925], ["C", 0.8313, 0.4982, 0.5896], ["C", 0.9965, 0.833, 0.5927], ["C", 0.9986, 0.333, 0.591], ["Si", 0.1661, 0.6676, 0.5501], ["Si", 0.3325, 0.9994, 0.5508], ["Si", 0.1668, 0.1665, 0.5501], ["Si", 0.333, 0.4987, 0.5505], ["Si", 0.4995, 0.8332, 0.5492], ["Si", 0.4995, 0.334, 0.5499], ["Si", 0.6662, 0.6664, 0.5498], ["Si", 0.8327, 0.9997, 0.5497], ["Si", 0.6659, 0.1654, 0.55], ["Si", 0.8329, 0.4997, 0.5488], ["Si", 0.9998, 0.8337, 0.5502], ["Si", 0.9999, 0.3331, 0.5497], ["C", 0.1667, 0.5, 0.536], ["C", 0.3333, 0.8333, 0.536], ["C", 0.1667, 1.0, 0.536], ["C", 0.3333, 0.3333, 0.536], ["C", 0.5, 0.6667, 0.536], ["C", 0.5, 0.1667, 0.536], ["C", 0.6667, 0.5, 0.536], ["C", 0.8333, 0.8333, 0.536], ["C", 0.6667, 1.0, 0.536], ["C", 0.8333, 0.3333, 0.536], ["C", 0.0, 0.6667, 0.536], ["C", 0.0, 0.1667, 0.536], ["Si", 0.1667, 0.5, 0.4942], ["Si", 0.3333, 0.8333, 0.4942], ["Si", 0.1667, 1.0, 0.4942], ["Si", 0.3333, 0.3333, 0.4942], ["Si", 0.5, 0.6667, 0.4942], ["Si", 0.5, 0.1667, 0.4942], ["Si", 0.6667, 0.5, 0.4942], ["Si", 0.8333, 0.8333, 0.4942], ["Si", 0.6667, 1.0, 0.4942], ["Si", 0.8333, 0.3333, 0.4942], ["Si", 0.0, 0.6667, 0.4942], ["Si", 0.0, 0.1667, 0.4942], ["C", 0.1667, 0.6667, 0.4802], ["C", 0.3333, 0.0, 0.4802], ["C", 0.1667, 0.1667, 0.4802], ["C", 0.3333, 0.5, 0.4802], ["C", 0.5, 0.8333, 0.4802], ["C", 0.5, 0.3333, 0.4802], ["C", 0.6667, 0.6667, 0.4802], ["C", 0.8333, 0.0, 0.4802], ["C", 0.6667, 0.1667, 0.4802], ["C", 0.8333, 0.5, 0.4802], ["C", 0.0, 0.8333, 0.4802], ["C", 0.0, 0.3333, 0.4802], ["Si", 0.1667, 0.6667, 0.4385], ["Si", 0.3333, 0.0, 0.4385], ["Si", 0.1667, 0.1667, 0.4385], ["Si", 0.3333, 0.5, 0.4385], ["Si", 0.5, 0.8333, 0.4385], ["Si", 0.5, 0.3333, 0.4385], ["Si", 0.6667, 0.6667, 0.4385], ["Si", 0.8333, 0.0, 0.4385], ["Si", 0.6667, 0.1667, 0.4385], ["Si", 0.8333, 0.5, 0.4385], ["Si", 0.0, 0.8333, 0.4385], ["Si", 0.0, 0.3333, 0.4385], ["C", 1.0, 0.5, 0.4247], ["C", 0.1667, 0.8333, 0.4247], ["C", 0.0, 0.0, 0.4247], ["C", 0.1667, 0.3333, 0.4247], ["C", 0.3333, 0.6667, 0.4247], ["C", 0.3333, 0.1667, 0.4247], ["C", 0.5, 0.5, 0.4247], ["C", 0.6667, 0.8333, 0.4247], ["C", 0.5, 1.0, 0.4247], ["C", 0.6667, 0.3333, 0.4247], ["C", 0.8333, 0.6667, 0.4247], ["C", 0.8333, 0.1667, 0.4247], ["Si", 1.0, 0.5, 0.3829], ["Si", 0.1667, 0.8333, 0.3829], ["Si", 0.0, 0.0, 0.3829], ["Si", 0.1667, 0.3333, 0.3829], ["Si", 0.3333, 0.6667, 0.3829], ["Si", 0.3333, 0.1667, 0.3829], ["Si", 0.5, 0.5, 0.3829], ["Si", 0.6667, 0.8333, 0.3829], ["Si", 0.5, 1.0, 0.3829], ["Si", 0.6667, 0.3333, 0.3829], ["Si", 0.8333, 0.6667, 0.3829], ["Si", 0.8333, 0.1667, 0.3829], ["C", 0.1667, 0.6667, 0.369], ["C", 0.3333, 0.0, 0.369], ["C", 0.1667, 0.1667, 0.369], ["C", 0.3333, 0.5, 0.369], ["C", 0.5, 0.8333, 0.369], ["C", 0.5, 0.3333, 0.369], ["C", 0.6667, 0.6667, 0.369], ["C", 0.8333, 0.0, 0.369], ["C", 0.6667, 0.1667, 0.369], ["C", 0.8333, 0.5, 0.369], ["C", 0.0, 0.8333, 0.369], ["C", 0.0, 0.3333, 0.369], ["H", 0.1667, 0.6667, 0.3453], ["H", 0.3333, 0.0, 0.3453], ["H", 0.1667, 0.1667, 0.3453], ["H", 0.3333, 0.5, 0.3453], ["H", 0.5, 0.8333, 0.3453], ["H", 0.5, 0.3333, 0.3453], ["H", 0.6667, 0.6667, 0.3453], ["H", 0.8333, 0.0, 0.3453], ["H", 0.6667, 0.1667, 0.3453], ["H", 0.8333, 0.5, 0.3453], ["H", 0.0, 0.8333, 0.3453], ["H", 0.0, 0.3333, 0.3453], ["Si", 0.9989, 0.5013, 0.0011], ["Si", 0.1702, 0.8381, 0.0001], ["Si", 0.0035, 0.9983, 0.9999], ["Si", 0.1701, 0.3344, 0.9975], ["Si", 0.3285, 0.6653, 0.9969], ["Si", 0.3394, 0.1676, 0.9999], ["Si", 0.5068, 0.5006, 0.9985], ["Si", 0.6688, 0.831, 0.9994], ["Si", 0.498, 0.9979, 0.0003], ["Si", 0.667, 0.3339, 0.0016], ["Si", 0.8419, 0.6691, 0.0004], ["Si", 0.8356, 0.1677, 0.0072], ["C", 0.166, 0.6669, 0.0139], ["C", 0.3369, 0.0016, 0.015], ["C", 0.1698, 0.167, 0.012], ["C", 0.3365, 0.5015, 0.0119], ["C", 0.5007, 0.8316, 0.0117], ["C", 0.5017, 0.3339, 0.0148], ["C", 0.6725, 0.6687, 0.0134], ["C", 0.8351, 0.9999, 0.0137], ["C", 0.6671, 0.1649, 0.0144], ["C", 0.8329, 0.4991, 0.0145], ["C", 0.003, 0.8353, 0.0149], ["C", 0.0028, 0.3349, 0.0137], ["Si", 0.1666, 0.6669, 0.0552], ["Si", 0.3336, 0.0, 0.0558], ["Si", 0.1682, 0.1669, 0.0547], ["Si", 0.3341, 0.5003, 0.0542], ["Si", 0.4991, 0.8319, 0.0547], ["Si", 0.4999, 0.3337, 0.0557], ["Si", 0.6674, 0.6667, 0.0551], ["Si", 0.8334, 0.9992, 0.0563], ["Si", 0.666, 0.166, 0.0566], ["Si", 0.8329, 0.5004, 0.0559], ["Si", 0.0008, 0.8337, 0.0558], ["Si", 0.0013, 0.3343, 0.0562], ["C", 0.1667, 0.5, 0.0694], ["C", 0.3333, 0.8333, 0.0694], ["C", 0.1667, 1.0, 0.0694], ["C", 0.3333, 0.3333, 0.0694], ["C", 0.5, 0.6667, 0.0694], ["C", 0.5, 0.1667, 0.0694], ["C", 0.6667, 0.5, 0.0694], ["C", 0.8333, 0.8333, 0.0694], ["C", 0.6667, 1.0, 0.0694], ["C", 0.8333, 0.3333, 0.0694], ["C", 0.0, 0.6667, 0.0694], ["C", 0.0, 0.1667, 0.0694], ["Si", 0.1667, 0.5, 0.1112], ["Si", 0.3333, 0.8333, 0.1112], ["Si", 0.1667, 1.0, 0.1112], ["Si", 0.3333, 0.3333, 0.1112], ["Si", 0.5, 0.6667, 0.1112], ["Si", 0.5, 0.1667, 0.1112], ["Si", 0.6667, 0.5, 0.1112], ["Si", 0.8333, 0.8333, 0.1112], ["Si", 0.6667, 1.0, 0.1112], ["Si", 0.8333, 0.3333, 0.1112], ["Si", 0.0, 0.6667, 0.1112], ["Si", 0.0, 0.1667, 0.1112], ["C", 0.1667, 0.6667, 0.1252], ["C", 0.3333, 0.0, 0.1252], ["C", 0.1667, 0.1667, 0.1252], ["C", 0.3333, 0.5, 0.1252], ["C", 0.5, 0.8333, 0.1252], ["C", 0.5, 0.3333, 0.1252], ["C", 0.6667, 0.6667, 0.1252], ["C", 0.8333, 0.0, 0.1252], ["C", 0.6667, 0.1667, 0.1252], ["C", 0.8333, 0.5, 0.1252], ["C", 0.0, 0.8333, 0.1252], ["C", 0.0, 0.3333, 0.1252], ["Si", 0.1667, 0.6667, 0.1669], ["Si", 0.3333, 0.0, 0.1669], ["Si", 0.1667, 0.1667, 0.1669], ["Si", 0.3333, 0.5, 0.1669], ["Si", 0.5, 0.8333, 0.1669], ["Si", 0.5, 0.3333, 0.1669], ["Si", 0.6667, 0.6667, 0.1669], ["Si", 0.8333, 0.0, 0.1669], ["Si", 0.6667, 0.1667, 0.1669], ["Si", 0.8333, 0.5, 0.1669], ["Si", 0.0, 0.8333, 0.1669], ["Si", 0.0, 0.3333, 0.1669], ["C", 1.0, 0.5, 0.1807], ["C", 0.1667, 0.8333, 0.1807], ["C", 0.0, 0.0, 0.1807], ["C", 0.1667, 0.3333, 0.1807], ["C", 0.3333, 0.6667, 0.1807], ["C", 0.3333, 0.1667, 0.1807], ["C", 0.5, 0.5, 0.1807], ["C", 0.6667, 0.8333, 0.1807], ["C", 0.5, 1.0, 0.1807], ["C", 0.6667, 0.3333, 0.1807], ["C", 0.8333, 0.6667, 0.1807], ["C", 0.8333, 0.1667, 0.1807], ["Si", 1.0, 0.5, 0.2225], ["Si", 0.1667, 0.8333, 0.2225], ["Si", 0.0, 0.0, 0.2225], ["Si", 0.1667, 0.3333, 0.2225], ["Si", 0.3333, 0.6667, 0.2225], ["Si", 0.3333, 0.1667, 0.2225], ["Si", 0.5, 0.5, 0.2225], ["Si", 0.6667, 0.8333, 0.2225], ["Si", 0.5, 1.0, 0.2225], ["Si", 0.6667, 0.3333, 0.2225], ["Si", 0.8333, 0.6667, 0.2225], ["Si", 0.8333, 0.1667, 0.2225], ["C", 0.1667, 0.6667, 0.2364], ["C", 0.3333, 0.0, 0.2364], ["C", 0.1667, 0.1667, 0.2364], ["C", 0.3333, 0.5, 0.2364], ["C", 0.5, 0.8333, 0.2364], ["C", 0.5, 0.3333, 0.2364], ["C", 0.6667, 0.6667, 0.2364], ["C", 0.8333, 0.0, 0.2364], ["C", 0.6667, 0.1667, 0.2364], ["C", 0.8333, 0.5, 0.2364], ["C", 0.0, 0.8333, 0.2364], ["C", 0.0, 0.3333, 0.2364], ["H", 0.1667, 0.6667, 0.2601], ["H", 0.3333, 0.0, 0.2601], ["H", 0.1667, 0.1667, 0.2601], ["H", 0.3333, 0.5, 0.2601], ["H", 0.5, 0.8333, 0.2601], ["H", 0.5, 0.3333, 0.2601], ["H", 0.6667, 0.6667, 0.2601], ["H", 0.8333, 0.0, 0.2601], ["H", 0.6667, 0.1667, 0.2601], ["H", 0.8333, 0.5, 0.2601], ["H", 0.0, 0.8333, 0.2601], ["H", 0.0, 0.3333, 0.2601], ["O", 0.5901, 0.4456, 0.8888], ["O", 0.2376, 0.9623, 0.8918], ["O", 0.446, 0.905, 0.837], ["Lu", 0.9703, 0.9974, 0.7217], ["Si", 0.7135, 0.4077, 0.7695], ["Si", 0.8309, 0.4892, 0.6529], ["O", 0.5338, 0.335, 0.7631], ["O", 0.7376, 0.8641, 0.7189], ["Lu", 0.5197, 0.4837, 0.8505], ["Lu", 0.4899, 0.9342, 0.7898], ["Si", 0.6078, 0.839, 0.742], ["O", 0.9618, 0.1298, 0.7568], ["O", 0.308, 0.6701, 0.9617], ["O", 0.0893, 0.663, 0.9225], ["O", 0.5234, 0.514, 0.6433], ["O", 0.2862, 0.2396, 0.7894], ["O", 0.872, 0.6702, 0.9645], ["O", 0.341, 0.6826, 0.6397], ["O", 0.7146, 0.1211, 0.8132], ["Si", 0.1256, 0.6269, 0.7838], ["Lu", 0.0796, 0.3896, 0.847], ["O", 0.0769, 0.5916, 0.7488], ["O", 0.4809, 0.7666, 0.688], ["Lu", 0.8545, 0.0359, 0.7982], ["Lu", 0.0165, 0.3506, 0.7515], ["Lu", 0.3052, 0.6968, 0.7259], ["O", 0.6818, 0.3484, 0.6395], ["O", 0.693, 0.8373, 0.9631], ["O", 0.9868, 0.1523, 0.6908], ["O", 0.8511, 0.0881, 0.9351], ["O", 0.9823, 0.4941, 0.9647], ["O", 0.6646, 0.8878, 0.7759], ["Si", 0.8213, 0.7785, 0.8338], ["Si", 0.8884, 0.1759, 0.9034], ["Lu", 0.2918, 0.8611, 0.9271], ["O", 0.8526, 0.1657, 0.6413], ["O", 0.9265, 0.7859, 0.6882], ["O", 0.4905, 0.6675, 0.7432], ["Si", 0.9946, 0.1649, 0.6561], ["O", 0.1532, 0.3368, 0.9626], ["Lu", 0.0485, 0.9747, 0.8828], ["O", 0.9823, 0.9822, 0.9642], ["O", 0.1775, 0.8575, 0.9654], ["O", 0.1434, 0.8414, 0.6444], ["O", 0.1726, 0.9927, 0.6967], ["O", 0.7334, 0.1108, 0.8865], ["O", 0.0327, 0.6987, 0.797], ["Si", 0.4834, 0.8165, 0.6549], ["O", 0.0114, 0.1642, 0.8842], ["O", 0.2183, 0.5432, 0.8797], ["O", 0.8053, 0.516, 0.921], ["Si", 0.3875, 0.6417, 0.8894], ["O", 0.295, 0.7393, 0.7806], ["O", 0.2018, 0.0925, 0.8415], ["O", 0.4244, 0.0939, 0.7993], ["O", 0.3492, 0.1895, 0.6417], ["O", 0.5116, 0.67, 0.8649], ["Si", 0.9283, 0.7411, 0.7786], ["O", 0.7853, 0.5863, 0.7663], ["Lu", 0.6061, 0.9117, 0.8639], ["O", 0.4711, 0.1391, 0.6963], ["O", 0.0475, 0.2036, 0.819], ["O", 0.8613, 0.3539, 0.8497], ["Si", 0.943, 0.5954, 0.9422], ["Si", 0.5129, 0.1744, 0.9504], ["Lu", 0.1636, 0.4876, 0.9317], ["O", 0.6363, 0.8236, 0.6409], ["O", 0.9406, 0.7958, 0.8569], ["O", 0.2213, 0.4612, 0.7323], ["Si", 0.3281, 0.1148, 0.7114], ["Si", 0.7214, 0.2629, 0.8286], ["O", 0.3689, 0.1722, 0.9639], ["O", 0.9752, 0.4959, 0.64], ["O", 0.9424, 0.3444, 0.9099], ["O", 0.7214, 0.3692, 0.8031], ["Lu", 0.3695, 0.0405, 0.8521], ["O", 0.082, 0.4705, 0.7984], ["O", 0.3102, 0.079, 0.7472], ["O", 0.3244, 0.2644, 0.7073], ["O", 0.5841, 0.2295, 0.8505], ["O", 0.8221, 0.6328, 0.6404], ["O", 0.5825, 0.5222, 0.7034], ["O", 0.2937, 0.3764, 0.8388], ["O", 0.4957, 0.9662, 0.6422], ["Lu", 0.9213, 0.6137, 0.7213], ["O", 0.4056, 0.5563, 0.9168], ["O", 0.5263, 0.1677, 0.916], ["O", 0.1339, 0.728, 0.6975], ["O", 0.8356, 0.8435, 0.9148], ["Lu", 0.6367, 0.5908, 0.9243], ["O", 0.6978, 0.6183, 0.8262], ["Si", 0.2067, 0.2222, 0.822], ["Lu", 0.4167, 0.4489, 0.7356], ["Lu", 0.5058, 0.3311, 0.6727], ["O", 0.9872, 0.8223, 0.7478], ["O", 0.5356, 0.5014, 0.9641], ["Lu", 0.7193, 0.3302, 0.8924], ["O", 0.4972, 0.0191, 0.9637], ["O", 0.9906, 0.0189, 0.6414], ["O", 0.1366, 0.3073, 0.6418], ["O", 0.7734, 0.9001, 0.84], ["O", 0.6566, 0.3075, 0.9657], ["O", 0.8994, 0.8449, 0.8003], ["O", 0.5011, 0.9084, 0.7396], ["Lu", 0.6816, 0.7073, 0.6788], ["Si", 0.3888, 0.1804, 0.7754], ["O", 0.8071, 0.3704, 0.7475], ["Si", 0.8412, 0.9361, 0.9434], ["Si", 0.0974, 0.8369, 0.679], ["O", 0.4281, 0.8073, 0.8983], ["O", 0.8062, 0.4705, 0.687]]}, "definitions": "The barrier for holes is the channel's valence edge less the insulator's, and that for electrons is the insulator's conduction edge less the channel's. By our own rule, the glass's valence edge passes over one filled level for every 20 anions, which in oxides usually puts it 0.2 to 0.7 eV under the highest, and with nitrogen can put it further. Its conduction edge passes over up to as many empty levels that are spread over fewer than ten atoms.", "run_times": ["r²SCAN and HSE06 on the channel's crystal (8 atoms): 8 s on 16 vCPUs (Intel Xeon).", "melt, quench and vibrations of the glass with PET-MAD, 6 runs (110 atoms): 1,744 to 3,877 s each on 4 vCPUs (AMD EPYC).", "r²SCAN relaxation of the glass in the DFT code, 6 runs (110 atoms): 116 to 485 s each on 16 vCPUs (AMD EPYC, Intel Xeon).", "levels of the glass in the DFT code, once with HSE06 and twice with dielectric-dependent PBE0, 6 runs (110 atoms): 393 to 853 s each on 16 vCPUs (AMD EPYC, Intel Xeon).", "melt and quench of the insulator on the channel with PET-MAD, 10 runs (279 atoms): 1,204 to 2,009 s each on 16 vCPUs (AMD EPYC).", "r²SCAN relaxation of the stack in the DFT code, 10 runs (375 atoms): 224 to 654 s each on 16 vCPUs (AMD EPYC, Intel Xeon)."]}